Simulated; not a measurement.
{"formula": "Ni31Si12", "space_group": "P321", "property": "relaxed structure and ground state", "method": {"name": "rev-vdW-DF2", "program": "VASP 6.6.1", "in_general": "The crystal is relaxed with density functional theory in VASP, a plane-wave PAW code, using rev-vdW-DF2, a nonlocal van der Waals functional, with spin. DFT starts from a learned potential's guess (PET-MAD or PET-OMat) where that lies near the starting structure, and from the starting structure too where the guess goes far. A few collinear magnetic orders are tried wherever a moment survives, and the relaxation keeps the starting symmetry unless such an order lowers it. All this is at 0 K, for perfectly ordered crystals, without zero-point energy, spin–orbit coupling or a Hubbard U. VASP gives the energies, forces and stresses, and our own optimiser moves the atoms and the cell, with the stress corrected for the finite cutoff."}, "structure": {"cell": {"a": 6.645, "c": 12.235}, "sites": [["Ni", "1a", 0, 0, 0], ["Ni", "2c", 0, 0, 0.403], ["Ni", "2d", "1/3", "2/3", 0.067], ["Ni", "2d", "1/3", "2/3", 0.573], ["Ni", "6g", 0.0338, 0.3576, 0.1951], ["Ni", "6g", 0.0373, 0.7025, 0.6977], ["Ni", "6g", 0.0611, 0.6923, 0.9036], ["Ni", "6g", 0.0783, 0.4113, 0.4046], ["Si", "2c", 0, 0, 0.2074], ["Si", "2d", "1/3", "2/3", 0.2739], ["Si", "2d", "1/3", "2/3", 0.7755], ["Si", "3e", 0.3513, 0, 0], ["Si", "3f", 0.6811, 0, 0.5]], "relaxed_in": "rev-vdW-DF2", "starting_structure": "a measured one from the Crystallography Open Database", "before_relaxation": {"space_group": "P321", "cell": {"a": 6.671, "c": 12.288}, "sites": [["Ni", "1a", 0, 0, 0], ["Ni", "2c", 0, 0, 0.4049], ["Ni", "2d", "1/3", "2/3", 0.0667], ["Ni", "2d", "1/3", "2/3", 0.5717], ["Ni", "6g", 0.034, 0.358, 0.1935], ["Ni", "6g", 0.038, 0.702, 0.6983], ["Ni", "6g", 0.064, 0.691, 0.9046], ["Ni", "6g", 0.079, 0.413, 0.4036], ["Si", "2c", 0, 0, 0.213], ["Si", "2d", "1/3", "2/3", 0.274], ["Si", "2d", "1/3", "2/3", 0.775], ["Si", "3e", 0.349, 0, 0], ["Si", "3f", 0.682, 0, 0.5]]}}, "values": {"volume_Å3_per_atom": 10.88, "density_g_per_cm3": 7.65, "formation_energy_eV_per_atom": -0.481, "band_gap_eV": 0.0, "magnetic_order": "none"}, "measured": ["Measured at an unlisted temperature: a = 6.671 Å and c = 12.288 Å (Frank and Schubert, Acta Crystallographica B 27, 916, 1971; COD 2106046). The relaxed volume is 1.2% smaller. In the measured cell, the relaxed fractional coordinates put every atom within 0.07 Å of its measured place."], "notes_on_the_results": {"notes": ["Relaxed Ni₃₁Si₁₂: space group P321, 43 atoms in the primitive cell, 10.88 Å³ per atom, 7.65 g/cm³", "Neighbours: Ni1 has 5 Si (3 at 2.33 and 2 at 2.54 Å) and 6 Ni at 2.56 Å. Ni2 has 7 Ni (1 at 2.37, 3 at 2.44 and 3 at 2.51 Å) and 4 Si (1 at 2.39 and 3 at 2.43 Å). Ni3 has 4 Si (3 at 2.31 and 1 at 2.53 Å) and 9 Ni (3 at 2.54, 3 at 2.56 and 3 at 2.76 Å). Ni4 has 4 Si (3 at 2.43 and 1 at 2.48 Å) and 9 Ni (3 at 2.53, 3 at 2.59 and 3 at 2.67 Å). Ni5 has 4 Si at 2.24 to 2.40 Å and 8 Ni at 2.45 to 2.69 Å [anticuboctahedron]. Ni6 has 4 Si at 2.30 to 2.48 Å and 9 Ni at 2.44 to 2.79 Å. Ni7 has 5 Si at 2.31 to 2.86 Å and 8 Ni at 2.45 to 2.76 Å. Ni8 has 3 Si (1 at 2.30, 1 at 2.33 and 1 at 2.40 Å) and 8 Ni at 2.50 to 2.79 Å. Si1 has 11 Ni at 2.28 to 2.65 Å. Si2 and Si3 have 10 Ni at 2.24 to 2.53 Å. Si4 has 11 Ni (9 at 2.31 to 2.40 and 2 at 2.86 Å). Si5 has 10 Ni (2 at 2.30, 2 at 2.40 and 6 at 2.43 Å). The shortest Si–Si distance is 3.45 Å.", "Formation energy: −0.481 eV per atom, from ferromagnetic fcc Ni (space group Fm-3m) and Si (space group Fd-3m).", "Magnetism: no moments. No lower state came from starting with parallel spins.", "Band gap (rev-vdW-DF2): none, so it is a metal. The density of states at the Fermi level, averaged over about 0.1 eV, is 0.60 per eV per atom."]}, "run_times": {"this_calculation": ["The learned potential PET-OMat, first guess at the structure, which DFT may not use (43 atoms): 7 s on 4 vCPUs (AMD EPYC).", "VASP, rev-vdW-DF2 single point, 4 runs (43 atoms): from 7.8 min (75 k-points, light settings) to 14 min (144 k-points) on 32 vCPUs (AMD EPYC), summing to 41 min.", "The learned potential PET-OMat, finite-difference Hessian to precondition DFT's relaxation (43 atoms): 12 s on 4 vCPUs (AMD EPYC).", "VASP, rev-vdW-DF2 relaxation (43 atoms, 75 k-points, 3 steps): 21 min on 32 vCPUs (AMD EPYC).", "VASP, rev-vdW-DF2 single point with band energies (43 atoms, 144 k-points, bands at 38 k-points): 28 min on 32 vCPUs (AMD EPYC).", "Together these used 48 vCPU-hours."]}}